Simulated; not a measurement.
{"formula": "ZnSnAs0.75P1.25", "space_group": "I-42d", "property": "random alloy", "of": {"alloy": "ZnSn(As1-xPx)2", "x": 0.625}, "method": {"name": "r²SCAN+rVV10 on a special quasirandom cell of 96 atoms, at 0 K and without the entropy of mixing; the gap is HSE06's without spin–orbit coupling, self-consistent on one k-point, plus what a dense mesh adds in the end members, and with degenerate band edges averaged", "program": "The DFT code, and icet 4.0 for the arrangement", "known_error": "In our tests on 14 alloys of tetrahedral semiconductors, the gap (with spin–orbit coupling, where that was calculated) was on average 0.2 eV narrower than the measured one (mostly at low temperature); outside the nitrides the bowing was on average 0.1 eV off, and usually too small; and six alloys' interaction parameters lay on average 0.03 eV from those fitted to phase diagrams, usually above."}, "notes": ["The distances are means over each shared site's 4 nearest atoms.", "Coordinates of k are in the reciprocal axes of the conventional cell."], "values": {"band_gap_eV": 1.34, "band_gap_with_spin_orbit_eV": 1.29, "gap_type": "direct", "valence_top_at": "Γ", "conduction_bottom_at": "Γ", "gaps_to_the_conduction_edge_at_other_points_eV": {"zone-boundary point k = (0.5, 0.5, 0)": 1.66}, "bowing_at_this_x_eV": 0.1, "end_members_gaps_in_this_structure_eV": {"ZnSnAs2": 0.76, "ZnSnP2": 1.73}, "mixing_energy_meV_per_atom": 3.8, "interaction_parameter_eV_per_shared_site": 0.033, "formation_energy_eV_per_atom": -0.256, "density_g_per_cm3": 4.97, "volume_Å3_per_atom": 23.3, "volume_above_vegards_law_percent": -0.1, "mean_nearest_neighbour_distances_Å": {"Zn–As": 2.45, "Zn–P": 2.37, "Sn–As": 2.6, "Sn–P": 2.53}}, "structure": {"cell": {"a": 5.707, "c": 11.446}, "sites": [["Zn", "4a", 0, 0, 0], ["Sn", "4b", 0, 0, 0.5], [{"As": 0.375, "P": 0.625}, "8d", 0.2269, 0.25, 0.125]], "relaxed_in": "r²SCAN+rVV10", "starting_structure": "one between the relaxed ZnSnAs2 and ZnSnP2, both begun in the structure of ZnSnAs2, which is a measured one from the Crystallography Open Database"}, "ground_state": {"method": "r²SCAN+rVV10", "program": "dft", "energy_above_hull_meV_per_atom": 4}, "notes_on_the_results": {"notes": ["The gap with spin–orbit coupling is HSE06's, less the 0.05 eV that the coupling takes from r²SCAN+rVV10's gap in this cell.", "The structure is the supercell's average, in ZnSnAs2's symmetry, and the atoms lie up to 0.14 Å from its sites. A learned potential took the relaxation's first steps, and DFT finished it.", "The formation energy is relative to hcp Zn, grey Sn, black P (measured enthalpies usually start from red P or else from white P, which lies higher) and grey As."]}, "run_times": {"this_property": ["r²SCAN+rVV10 single point, 6 runs (8 atoms): from 6 s (75 k-points) to 12 s (75 k-points, spin-polarised) on 4 vCPUs (AMD EPYC), summing to 54 s.", "r²SCAN+rVV10 relaxation (8 atoms, 5×5×5 k-mesh, 5 steps): 11 s on 4 vCPUs (AMD EPYC).", "r²SCAN+rVV10 single point with band energies, 2 runs (8 atoms, 147 k-points): 7 s (bands at 3 k-points) and 15 s (bands at 70 k-points) on 4 vCPUs (AMD EPYC).", "r²SCAN+rVV10+SOC single point with band energies, 2 runs (8 atoms, 75 k-points): 11 s (bands at 8 k-points) and 13 s (with a search for the band edges over many further k-points) on 16 vCPUs (AMD EPYC).", "The learned potential PET-MAD, first guess at the structure, which DFT may not use (8 atoms): 8 s on 4 vCPUs (AMD EPYC).", "r²SCAN+rVV10 single point, 4 runs (8 atoms): from 10 s (200 k-points) to 14 s (96 k-points) on 4 vCPUs (AMD EPYC), summing to 47 s.", "r²SCAN+rVV10 relaxation (8 atoms, 75 k-points, 5 steps): 13 s on 4 vCPUs (AMD EPYC).", "r²SCAN+rVV10 relaxation (96 atoms, 2×2×2 k-mesh, 5 steps): 1.8 min on 16 vCPUs (AMD EPYC).", "r²SCAN+rVV10 single point with band energies, 4 runs (8 atoms): from 4 s (75 k-points, bands at 16 k-points) to 11 s (75 k-points, bands at 38 k-points) on 4 vCPUs (AMD EPYC), summing to 33 s.", "r²SCAN+rVV10 single point with band energies (96 atoms, 1 k-point, bands at 3 k-points): 29 s on 16 vCPUs (AMD EPYC).", "The learned potential PET-MAD, relaxations of the shaken end members, with the choice of their supercell (96 atoms): 95 s on 4 vCPUs (AMD EPYC).", "HSE06 single point with band energies, 4 runs (8 atoms, bands at 5 k-points): from 16 s to 23 s (both of those: 75 k-points) on 16 vCPUs (AMD EPYC), summing to 77 s.", "icet and the learned potential PET-MAD, search for a special quasirandom structure, and its relaxation to start DFT from (96 atoms): 49 s on 4 vCPUs (AMD EPYC).", "r²SCAN+rVV10+SOC single point with band energies, 2 runs (8 atoms, 12 k-points, bands at 5 k-points): 18 to 24 s each on 4 vCPUs (AMD EPYC).", "r²SCAN+rVV10+SOC single point with band energies (96 atoms, 1 k-point, bands at 1 k-point): 93 s on 16 vCPUs (AMD EPYC).", "HSE06 single point with unfolded bands (96 atoms, 1 k-point, bands at 2 k-points): 15 min on 32 vCPUs (AMD EPYC).", "Together these used 10 vCPU-hours.", "Of these, the runs added for a random alloy's supercell (methods run: r²SCAN+rVV10, a learned potential, HSE06, r²SCAN+rVV10+SOC) used 9.9 vCPU-hours.", "A calculation may also rest on runs that weren't added for it.", "Its runs, timed or not, include those on its pure end members."]}}